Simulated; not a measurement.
{"formula": "KO3", "space_group": "I4/mcm", "property": "band gap and magnetic moments under pressure", "method": {"name": "r²SCAN, from cells of slightly less and more volume with the shape and atoms relaxed, at 0 K", "program": "dft", "known_error": "In our tests of r²SCAN on nine mostly stiff crystals without moments, the gap's dE/d ln V was on average 1.0 eV from the measured one and its dE/dP 7 meV per GPa, though a soft crystal's error per GPa can be many times that, and those tests say nothing of a magnet's slopes."}, "notes": ["The remaining notes are on the crystal's structure and ground state.", "Where the moments lie on non-metals, the gap in r²SCAN can be far narrower than a hybrid functional's.", "r²SCAN can choose the wrong magnetic order, or give one to a crystal that really has none."], "caution": "Some of these results are doubtful; see the notes after them.", "structure": {"cell": {"a": 8.614, "c": 7.066}, "sites": [["K", "4a", 0, 0, 0.25], ["K", "4b", 0, 0.5, 0.25], ["O", "8h", 0.22, 0.72, 0], ["O", "16k", 0.0665, 0.7507, 0]], "relaxed_in": "r²SCAN", "starting_structure": "a measured one from the Crystallography Open Database"}, "values": {"gap_slope_with_pressure_meV_per_GPa": -12.3, "gap_slope_with_log_volume_eV": 0.27, "least_direct_gap_slope_with_log_volume_eV": 0.24, "log_moment_slope_with_log_volume": 0.05, "hydrostatic_bulk_modulus_GPa": 22.3}, "ground_state": {"method": "r²SCAN", "program": "dft", "energy_above_hull_meV_per_atom": 45, "band_gap_eV": 1.73, "magnetic_order": "antiferromagnetic"}, "notes_on_the_results": {"notes": ["With 2% less and more volume (steps of 0.02 in ln V), and the shape and atoms relaxed, in the same magnetic order, the pressure changes by +0.47 and −0.42 GPa, which is a bulk modulus of 22.3 GPa. Each 1% of volume changes a by 0.30% and c by 0.41%.", "The r²SCAN gap changes by −6 meV when squeezed and by +5 meV when stretched, so dE/d ln V is 0.27 eV and dE/dP is −12.3 meV per GPa.", "The least direct gap changes by −5 meV when squeezed and by +5 meV when stretched, so its dE/d ln V is 0.24 eV and its dE/dP is −10.9 meV per GPa.", "The integral of the spin density's size, which is 0.27 μB per atom, changes by −0.11% when squeezed and by +0.10% when stretched, so d ln m/d ln V is 0.05.", "A slope of under 1 eV in the volume is within the method's error, so even its sign is unsure."]}, "run_times": {"this_property": ["r²SCAN relaxation in a fixed cell, 5 runs (16 atoms, 144 k-points, spin-polarised): from 15 s (1 step) to 73 s (4 steps) on 16 vCPUs (AMD EPYC), summing to 2.6 min.", "r²SCAN single point with band energies, 3 runs (16 atoms, 144 k-points, spin-polarised): from 15 s (bands at 43 k-points) to 18 s (bands at 20 k-points) on 16 vCPUs (AMD EPYC), summing to 48 s.", "Together these used 55 vCPU-minutes."]}}